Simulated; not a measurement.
{"film": "amorphous In–Ga–Zn oxide (In:Ga:Zn = 1:1:2)", "defect": "an oxygen vacancy", "method": "Plane-wave PAW DFT in VASP 6.6.1, with the potentials In_d, Ga_d_GW, Zn, O and H, at 450 eV, in a periodic amorphous cell of about 72 metal atoms, made self-consistent at the one k-point (¼, ¼, ¼). Each run begins with a rough one in PBEsol, which in a charged cell gives a BRMIX warning, as it starts from neutral atoms. Every run is a single point at a structure that r²SCAN relaxed in our DFT code, in a cell that a learned potential had quenched. A defect's structure is a minimum from a search about one site. It needn't be the lowest there, nor its charge the stable one. The cell has one defect for about 100 O, and a uniform background cancels any charge. Its O are matched to the perfect film's by the least movement, which also names any vacant site, and a distance from the defect is from the nearest of that site and its H. The O K edge is the absorption of X-rays by one O's 1s electron, in the dipole approximation, as the mean of three polarisations. The cell is made self-consistent, without spin, with a whole 1s electron or half of one taken from that O and from the cell, in the meta-GGA r²SCAN or LAK. With that density held, the empty levels are found at four special k-points. A line's energy is its level, plus the cost in total energy of the whole hole in the same functional, plus one constant for each method, which puts crystalline ZnO's highest peak at 537.6 eV, the median of seven published spectra, which span 1.1 eV. Lines are Gaussians, 1 eV wide at half height, and there are no vibrations or excitations of a second electron. Everything is for 528 to 548 eV. The edge is where the cross-section first reaches 0.25 Mb, the mean energy is weighted by it, and a peak is a maximum that stands out by 3% of the highest. An initial-state shift is the depth of r²SCAN's 1s level with no hole, less the mean in the perfect cell. For that, the levels of the half of the atoms that lie furthest from the defect are aligned with the perfect cell's. The O is the hydroxyl's, or at a vacancy the one within 4 Å whose level the vacancy changes most, up or down. It's compared with the O at the same site of the perfect film. A film's spectrum would be the mean over all its O. The initial-state shifts aren't corrected for the charged defect's periodic images or background. In, Ga and Zn count as bonded to O within 2.65, 2.35 and 2.5 Å, and to H within 2.45, 2.2 and 2.25, and H to O within 1.3.", "film's_making": "The film is modelled by 8 cubic, periodic and stoichiometric cells of 162 atoms, with no surface and no hydrogen of their own. A learned potential cooled each from a melt, at 30 K/ps from 1,900 to 700 K, at no pressure. Most compositions were cooled more slowly, but those like this one then tend to crystallise. r²SCAN relaxed the cells to zero pressure, though a cube keeps a shear stress of about 1 GPa, and aged them: it put a vacancy (neutral, and +2) or a proton at each O, or a hydride beside each metal atom, relaxed, undid that and relaxed again, and kept any form that was over 0.04 eV lower with no O–O or metal–metal bond. A wider search can still find lower ones. A sputtered or ALD film isn't made so, and its structure may differ.", "known_errors": "At three sites in r²SCAN with a whole hole, a 3×3×3 mesh in place of the four k-points changed the cross-section by 1% on average, and moved the edge and peaks by at most 0.1 eV, though a faint peak can come or go. No larger cell was tried, and no second code has repeated a spectrum.", "lab_check": "Six measured peaks of crystalline β-Ga₂O₃, In₂O₃ and Mg(OH)₂ were compared with our nearest ones. On the scale that we had fixed beforehand, from the highest peaks of ZnO and MgO, r²SCAN's with a whole hole were 1.0 eV off on average, or 30% of the peaks' spacing, which misses our bar of 15%. That matched different peaks of MgO, so after seeing the spectra we set the scale here on ZnO alone. On it the miss is 0.5 eV (15%) with a whole hole in either functional, which is no fresh test. Half a hole does as well on the oxides, but gives no separate first peak in the hydroxide. The heights weren't checked, and we found no measured spectrum of a film like these or of a defect.", "series": "O K edges: oxygen vacancies in amorphous In–Ga–Zn oxide (In:Ga:Zn = 1:1:2)", "cell": {"name": "cell 5, site 118", "atoms_with_no_defect": "In18 Ga18 Zn36 O90", "side_Å": 12.83, "film's_density_g/cm³": 5.67}, "charge": "+2", "metals_about_the_vacant_site_in_the_perfect_film": "InGaZn", "atoms_within_4_Å_of_the_defect_or_described_below,_by_their_numbers_in_this_cell,_xyz_in_Å": "the vacant site: 0.00 0.00 0.00; O 145: -0.49 1.06 1.38; In 0: -0.28 -1.95 -0.90; Ga 22: -0.88 2.14 0.05; Zn 61: -1.63 -0.50 1.72; O 128: 1.10 -2.14 0.58; O 89: -2.08 -1.67 0.23; O 124: -2.36 1.48 -0.87; O 122: -1.34 -1.08 -2.46; O 74: 2.39 1.62 1.26; Zn 41: -2.81 -0.39 -1.47; O 111: 0.51 3.22 -0.46; Zn 47: 1.02 -1.86 2.56; O 149: -0.44 -0.72 3.23; Ga 23: 3.27 1.50 -0.32; O 101: -3.29 0.57 1.72; In 1: -0.27 1.51 3.43; O 160: 2.82 1.61 -2.13; Zn 46: 1.53 3.39 1.24", "O": "atom 128", "is": "the most changed O within 4 Å", "neighbours_(and_how_many_O_each_metal_has)": "Ga at 1.87 Å (4 O), Zn at 2.00 Å (4 O), In at 2.04 Å (4 O)", "from_the_defect_Å": 2.48, "in_the_perfect_film": "Ga at 1.82 Å (4 O), Zn at 1.95 Å (4 O), In at 2.11 Å (5 O)", "moved_from_there_Å": 0.36, "initial-state_shift_in_r²SCAN_eV": 0.42, "of_which_the_change_from_the_perfect_film_eV": 0.75, "absorption_in_the_perfect_film": {"cross-section_in_Mb_at_every_0.5_eV_from_528_eV": {"r²SCAN, whole hole": "0.00 0.00 0.00 0.00 0.00 0.01 0.05 0.13 0.27 0.45 0.63 0.71 0.80 0.91 0.97 0.90 0.79 0.82 0.87 0.80 0.74 0.71 0.65 0.62 0.60 0.55 0.45 0.37 0.33 0.32 0.31 0.32 0.34 0.36 0.38 0.39 0.37 0.36 0.37 0.41 0.45", "r²SCAN, half a hole": "0.00 0.00 0.00 0.00 0.01 0.03 0.09 0.18 0.31 0.47 0.56 0.62 0.70 0.80 0.87 0.84 0.88 1.00 1.06 1.03 0.99 0.90 0.85 0.84 0.81 0.73 0.61 0.50 0.43 0.38 0.36 0.38 0.41 0.44 0.45 0.43 0.40 0.40 0.43 0.48 0.50", "LAK, whole hole": "0.00 0.00 0.00 0.00 0.00 0.02 0.07 0.17 0.32 0.48 0.62 0.69 0.79 0.89 0.94 0.82 0.74 0.84 0.87 0.76 0.70 0.68 0.63 0.59 0.56 0.51 0.42 0.35 0.34 0.32 0.31 0.32 0.34 0.36 0.38 0.38 0.36 0.35 0.37 0.41 0.45"}, "peaks_in_eV_(and_Mb)": {"r²SCAN, whole hole": "535.0 (0.97), 536.9 (0.87), 545.4 (0.39)", "r²SCAN, half a hole": "537.0 (1.06), 544.9 (0.45)", "LAK, whole hole": "534.9 (0.94), 536.8 (0.88), 545.3 (0.38)"}, "edge_eV": {"r²SCAN, whole hole": 531.93, "r²SCAN, half a hole": 531.8, "LAK, whole hole": 531.78}, "mean_energy_eV": {"r²SCAN, whole hole": 538.63, "r²SCAN, half a hole": 538.92, "LAK, whole hole": 538.59}}, "absorption_with_the_defect": {"cross-section_in_Mb_at_every_0.5_eV_from_528_eV": {"r²SCAN, whole hole": "0.00 0.00 0.00 0.00 0.03 0.19 0.39 0.32 0.26 0.32 0.46 0.58 0.68 0.83 1.00 1.05 1.01 0.90 0.85 0.82 0.69 0.61 0.57 0.53 0.51 0.51 0.47 0.39 0.31 0.28 0.28 0.28 0.27 0.28 0.33 0.40 0.43 0.44 0.41 0.39 0.39", "r²SCAN, half a hole": "0.00 0.00 0.00 0.00 0.03 0.17 0.38 0.45 0.39 0.36 0.42 0.49 0.60 0.76 0.88 1.02 1.09 1.10 1.14 1.07 0.95 0.85 0.77 0.71 0.68 0.66 0.60 0.49 0.40 0.37 0.35 0.32 0.31 0.35 0.42 0.45 0.47 0.46 0.45 0.44 0.43", "LAK, whole hole": "0.00 0.00 0.00 0.01 0.08 0.32 0.37 0.23 0.24 0.33 0.48 0.57 0.68 0.86 1.02 1.04 0.97 0.85 0.82 0.79 0.66 0.59 0.55 0.50 0.47 0.46 0.43 0.37 0.30 0.27 0.27 0.27 0.27 0.29 0.35 0.40 0.42 0.41 0.39 0.38 0.39"}, "peaks_in_eV_(and_Mb)": {"r²SCAN, whole hole": "531.1 (0.40), 535.5 (1.05), 546.3 (0.44)", "r²SCAN, half a hole": "531.4 (0.45), 537.0 (1.14), 546.1 (0.47)", "LAK, whole hole": "530.8 (0.39), 535.3 (1.04), 546.2 (0.42)"}, "edge_eV": {"r²SCAN, whole hole": 530.62, "r²SCAN, half a hole": 530.68, "LAK, whole hole": 530.37}, "mean_energy_eV": {"r²SCAN, whole hole": 538.38, "r²SCAN, half a hole": 538.61, "LAK, whole hole": 538.3}}, "change_from_the_perfect_film_eV": {"edge": {"r²SCAN, whole hole": -1.32, "r²SCAN, half a hole": -1.12, "LAK, whole hole": -1.41}, "mean energy": {"r²SCAN, whole hole": -0.25, "r²SCAN, half a hole": -0.31, "LAK, whole hole": -0.28}}, "run_times": ["r²SCAN ground state, with core levels and field gradients, in VASP, 2 runs (161 to 162 atoms): 559 to 710 s each on 16 vCPUs (AMD EPYC).", "r²SCAN single point with a core hole, and its absorption at that density, in VASP, 2 runs (161 to 162 atoms): 1,416 to 1,576 s each on 16 vCPUs (AMD EPYC, Intel Xeon).", "r²SCAN single point with half a core hole, and its absorption at that density, in VASP, 2 runs (161 to 162 atoms): 1,148 to 1,422 s each on 16 vCPUs (AMD EPYC, Intel Xeon).", "LAK single point with a core hole, and its absorption at that density, in VASP, 2 runs (161 to 162 atoms): 2,125 to 2,762 s each on 16 vCPUs (AMD EPYC).", "LAK ground state, with core levels and field gradients, in VASP, 2 runs (161 to 162 atoms): 755 to 1,497 s each on 16 vCPUs (AMD EPYC, Intel Xeon)."]}